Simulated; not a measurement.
{"formula": "Tl2C2O4", "space_group": "P2_1/c", "property": "lattice thermal conductivity", "of": {"temperature_K": 300}, "method": {"name": "the phonons' Boltzmann equation by relaxation times, with three-phonon and isotope scattering, and wave-like tunnelling between branches, on forces from r²SCAN+rVV10", "program": "The DFT code and phono3py 4.13, with our own scripts for the force constants", "known_error": "In our tests near 300 K, some in PBEsol, crystals that were too anharmonic for this method or had imaginary modes came out at 0.3 to 4 times the measured value."}, "notes": ["Wavevectors q are in the reciprocal axes of the conventional cell.", "The vibrations are calculated without spin–orbit coupling, which can shift them with such heavy atoms.", "The remaining notes are on the crystal's structure and ground state.", "The gap in r²SCAN+rVV10 is typically 20 to 30% too narrow, by our tests."], "caution": "Some of these results are doubtful; see the notes after them.", "structure": {"cell": {"a": 6.634, "b": 5.704, "c": 6.51, "beta": 98.07}, "sites": [["Tl", "4e", 0.1817, 0.0633, 0.3252], ["C", "4e", 0.43, 0.598, 0.4457], ["O", "4e", 0.2416, 0.5788, 0.4473], ["O", "4e", 0.4849, 0.2354, 0.6359]], "relaxed_in": "r²SCAN+rVV10", "starting_structure": "a measured one from the Crystallography Open Database"}, "values": {"conductivity_W_per_m_K": null}, "ground_state": {"method": "r²SCAN+rVV10", "program": "dft", "energy_above_hull_meV_per_atom": 39, "magnetic_order": "none"}, "notes_on_the_results": {"notes": ["The conductivity isn't settled, since the fitted force constants give imaginary phonons, among them a long sound wave of 1i cm⁻¹ at q = (0, 1/12, 0) (in the Brillouin zone of P2_1/c), moving the atoms mostly along a, with 82% of its kinetic energy on Tl and 13% on O, which may be the fit's error or a real instability.", "With the imaginary modes simply left out, phono3py gives 0.87 W/(m K) at 300 K, as a mean over directions, with principal values from 0.76 to 1.00. That is by relaxation times and tunnelling, and without four-phonon scattering. It may be far off, and counts as no value. In our test in DFT, five real crystals with modes of up to 110i cm⁻¹ came out at 0.3 to 1.9 times their measured conductivities.", "A separate calculation of its harmonic spectrum, by frozen waves, found no imaginary mode at its own wavevectors."]}, "run_times": {"this_property": ["Drawing of randomly displaced supercells: 1 s on 4 vCPUs (AMD EPYC).", "r²SCAN+rVV10 single point, 88 runs: from 5 s (64 atoms, 4 k-points) to 17 s (80 atoms, 2×2×2 k-mesh) on 16 vCPUs (AMD EPYC), summing to 14 min.", "r²SCAN+rVV10 single point, 2 runs (48 atoms, 4 k-points): 18 s each on 4 vCPUs (AMD EPYC).", "r²SCAN DFPT permittivity and Born charges with their ground state (16 atoms, 36 k-points, further k-points of its own for the field's response): 13 s on 16 vCPUs (AMD EPYC).", "phono3py, harmonic phonons, after a fit of force constants to given forces (16 atoms, 441 q-points): 89 s on 16 vCPUs (AMD EPYC).", "phono3py, phonon Boltzmann transport by relaxation times with three-phonon scattering, after a fit of force constants to given forces (16 atoms, 441 q-points): 3.8 min on 16 vCPUs (AMD EPYC).", "Together these used 5.4 vCPU-hours."]}}